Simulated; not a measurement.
{"formula": "SrCa5S6", "space_group": "C2/m", "property": "point defect", "of": {"defect": "Li on Sr's site"}, "method": {"name": "r²SCAN supercell at one k-point, searched from several starting structures in PBEsol, corrected for its size, and set against HSE06's band edges", "program": "VASP 6.6.1, with our DFT code for the band edges and the permittivity, and pydefect 0.10.1 for the correction", "known_error": "Twenty-four acceptors' levels were 0.26 eV from measured ones on average, and mostly too deep, and localised holes were up to 0.8 eV too deep; formation energies were 0.5 eV off for Schottky and Frenkel pairs, nearly all in halides, and a like calculation of neutral oxygen vacancies was 0.8 eV off."}, "notes": ["Charges from +1 to −1 were calculated, in a supercell of 48 atoms whose images lie 10.8 Å apart. There, at one mean-value k-point, away from Γ, VASP relaxed ten defect structures with PBEsol, and then, with r²SCAN, the best at each charge that the defect held. A relaxation stops, often at its first step in the second functional, once it is predicted to gain under 4 meV more in the first or 8 meV in the second, and that gain is counted. One that runs out of steps may have up to 50 meV left. The size correction (after Kumagai and Oba) uses a static permittivity of 11.0.", "The remaining notes are on the crystal's structure and ground state.", "The gap in r²SCAN is typically 20 to 30% too narrow, by our tests."], "caution": "Some of these results are doubtful; see the notes after them.", "values": {"host_band_gap_eV": 3.42, "stable_charges": [1, 0, -1], "transition_levels": [{"charges": "+1/0", "above_valence_band_eV": null, "below_conduction_band_eV": null}, {"charges": "0/-1", "above_valence_band_eV": 0.46, "below_conduction_band_eV": 2.97, "kind": "hole localised at the defect"}], "formation_energy_with_fermi_level_at_valence_band_top_eV": {"+1": 1.37, "0": 1.39, "-1": 1.85}, "formation_energy_with_fermi_level_in_mid_gap_eV": 0.14, "growth_for_these_energies": {"favours_the_defect": "most", "chemical_potentials_from_elements_at_0_K_eV": {"Li": -2.27, "Sr": -4.93}, "in_equilibrium_with": ["the phases into which the crystal would decompose, in its place", "elemental S", "solid SrS from the Materials Project", "solid Li₂S from the Materials Project"]}, "unpaired_electrons": {"+1": 0, "0": 1, "-1": 0}, "capture_of_a_carrier": {"charge_before": 0, "captures": "electron", "zero_phonon_line_eV": 2.97, "relaxation_energy_eV": 0.53, "mean_phonon_energy_meV": 31, "huang_rhys_factor": 17.0, "classical_barrier_to_nonradiative_capture_eV": 2.83, "emission_peak_if_radiative_eV": 2.44, "emission_width_at_300_K_eV": 0.41}}, "structure": {"cell": {"a": 7.053, "b": 12.215, "c": 7.05, "beta": 109.49}, "sites": [["Sr", "2a", 0, 0, 0], ["Ca", "2d", 0, 0.5, 0.5], ["Ca", "4g", 0, 0.3331, 0], ["Ca", "4h", 0, 0.1664, 0.5], ["S", "4i", 0.2561, 0, 0.7447], ["S", "8j", 0.2446, 0.3294, 0.746]], "relaxed_in": "r²SCAN", "starting_structure": "a calculated one from the Alexandria database"}, "ground_state": {"method": "r²SCAN", "program": "our DFT code", "energy_above_hull_meV_per_atom": 10, "magnetic_order": "none"}, "notes_on_the_results": {"notes": ["Aligned by the mean electrostatic potential, HSE06's valence-band top lies 0.40 eV below r²SCAN's, and its conduction-band bottom 0.20 eV above r²SCAN's, whose gap is 2.82 eV with the supercell's settings. Unless it is said below, a deep level stays put while those edges move, so its depth changes by that edge's shift.", "The level (+1/0) isn't settled, since if the localised hole comes out too deep, it comes out too near the valence band. The crossing (+1/−1) doesn't depend on that, and lies 0.24 eV above the valence-band top. At the level (0/−1) the hole is localised on a single S (one with 5 Ca and 1 Li neighbours). Its energy is taken from the orbital that it empties, in the distorted cell with that orbital filled, since r²SCAN would spread it out, and moves with the valence-band top from r²SCAN to HSE06.", "At a charge of −1, it has 6 S at 2.88 to 2.93 Å, where Sr had 6 S at 2.94 Å. At a charge of +1, it has 6 S at 2.55 to 3.04 Å, where Sr had 6 S at 2.94 Å, and lies 0.5 Å off the site, and 2 S atoms have moved 1.0 to 1.1 Å towards the defect's site, and two S have formed a bond of 2.14 Å. At a charge of 0 the defect has the localised hole. 63% of its orbital is on one S, with 6% on another S nearby. The first S's 5 bonds to Ca, of 2.84 Å, lengthen by between 0.07 and 0.14 Å, and its bond to Li, of 2.89 Å, lengthens by 0.36 Å.", "These energies put the crystal 10 meV per atom above its competing phases of other formulas, which is within the functional's error, so it is taken as level with them, which narrows the chemical potentials' range or fixes them.", "At a charge of 0 the defect can capture an electron from the conduction-band bottom, which frees 2.97 eV. The atoms then move, by 1.9 amu^½ Å in mass-weighted distance, and give 0.53 eV to phonons, so the emission peaks at 2.44 eV. Of that relaxation, 0.22 eV is the correction for the cell's size, mostly for the ions' polarisation beyond it. The motion and its forces are only those within the cell. By the forces that set off that motion, the phonons' mean energy is 31 meV, and so the Huang–Rhys factor is 17. That makes the band 0.30 eV wide at half its height in the cold, and 0.41 eV at 300 K. The two states' parabolas cross 2.8 eV up, which is the classical barrier to capture without light. Any error in HSE06's gap passes into these energies. Stiff modes rule the phonons' mean energy, so the Huang–Rhys factor is a lower bound. In our tests in GaN, this method's emission peaks were 0.15 to 0.9 eV too low.", "These numbers aren't settled, and are only for information. Counted from the valence-band top, the runs put the level (+1/0) at 0.02 eV.", "With the Fermi level less than 1.57 eV below the conduction-band bottom its energy is below zero, so it would form until it had pushed the Fermi level back.", "The charge 0 is stable by only 0.22 eV, which is within this method's error, so it may not be stable at all. This Li has no valence electron left to give once the defect's charge is −1, so at +1 the further holes are on the host's atoms. Only the nearest neighbours are listed, so longer bonds may be left out. HSE06 often makes so wide a gap too narrow, by a few tenths of an eV or, in the widest, by over 2 eV, so levels may lie further from one edge or both than is given, and one just inside the true gap may be missed. The edges' error also passes into the formation energies of charged states, and of those with a shallow or localised carrier."]}, "run_times": {"this_property": ["Our DFT code, r²SCAN single point (12 atoms, 36 k-points): 7 s on 4 vCPUs (AMD EPYC).", "Our DFT code, HSE06 single point with band energies (12 atoms, 36 k-points, bands at 1 k-point): 30 s on 16 vCPUs (AMD EPYC).", "Our DFT code, r²SCAN single point with band energies (12 atoms, 4×4×4 k-mesh, bands at 4 k-points): 8 s on 4 vCPUs (AMD EPYC).", "Our DFT code, r²SCAN DFPT Γ-point phonons, permittivity and Born charges with their ground state (12 atoms, 36 k-points, further k-points of its own for the field's response): 26 s on 16 vCPUs (AMD EPYC).", "pydefect, finite-size charge corrections, 15 runs: 2 to 4 s each on 4 vCPUs, summing to 45 s.", "Its runs, timed or not, include those on the perfect crystal, and any on an element, but not those behind its hull of competing phases."]}}